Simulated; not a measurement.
{"molecule": "FeI2(CO)", "what": "How carbonyldiiodoiron ionises, takes up an electron and breaks into ions, in the gas", "formula": "CFeI2O", "ligands": {"CO": "carbonyl"}, "about": "Each species is calculated as one molecule in vacuum, in its lowest form found. Molecules are chosen to fill series, and some have never been made.", "series": ["The ions of Fe(CO)X2, in the gas", "The ions of FeIₙ(CO), in the gas", "The ions of FeI2(CO)ₙ, in the gas", "Ions by the loss of X from Fe(CO)X2, in the gas", "Ions by the loss of I from FeI2(CO)ₙ, in the gas", "Ions by the loss of CO from Fe(CO)X2, in the gas", "Ions by the loss of CO from FeIₙ(CO), in the gas", "Ions by the loss of CO from FeI2(CO)ₙ, in the gas"], "method": {"program": "PySCF 2.15.1, with density fitting. Our own code converges most of its orbitals, by direct minimisation, moves the atoms, and does some of its sums in a faster order.", "structures": "Relaxed in ωB97X-D3(BJ) and def2-TZVP (def2-SVP on C and H past 12 atoms), with core potentials beyond Kr, and with diffuse s and p functions for an anion. Differences of its forces gave the harmonic vibrations. Hirshfeld's charges and spins rest on spherical, spin-restricted Hartree–Fock atoms in their ground configurations, with fractional fillings.", "search": "A neutral's shapes, conformers and spins were searched with the learned potential OrbMol-v2, and then with DFT. Each ion was relaxed in its likely spins, first in def2-SVP, from the neutral's structure, from forms that the potential proposed and, with up to 8 atoms, from stretched and bent ones. It's the lowest form that any start reached, even if its bonds changed. Other isomers weren't searched for, and may lie lower.", "energies": "Differences of single points on those structures, with all electrons and scalar relativity (X2C), in x2c-TZVPPall with diffuse s, p and d functions (on H, x2c-TZVPall with a diffuse s). Each electronic state is the lowest found in ωB97X-D3(BJ), and the other methods start from it. Open shells are unrestricted, and so is a singlet where that was found to lower it. The main method is ωB97M-V, whose VV10 term is added after convergence, and B2GP-PLYP is a double hybrid. Each species has the spin that is lowest in ωB97M-V, unless all three other functionals put another lower. PBE0, and r²SCAN more so, tend to spread a hole or an extra electron too widely, which makes such ions too stable. An anion counts only if it holds its electron, in ωB97M-V and at its own structure, since the energy of one that doesn't depends on the basis.", "CCSD(T)": "On BHandHLYP's determinant of the same state, in x2c-QZVPPall with diffuse s to f functions (on H, x2c-TZVPPall with diffuse s and p). The empty orbitals are cut to the natural ones with fillings over about 10⁻⁴, and MP2 adds the rest. The valence is correlated, with the outer core of groups 1 to 12 and the filled d shell of groups 13 and 14. It isn't extrapolated to a complete basis.", "shared_terms": "Every method's value includes the same spin–orbit shift, from two-component X2C with Boettger's screening, in a split-valence basis, with 30% exact and 70% non-collinear Slater exchange, whose spin part is scaled where a transition metal's spin would otherwise change. In tests that scaling itself lowered a state by up to 0.14 eV (2% of an ionisation energy), and which states had it isn't recorded. The shift can also miss much of a degenerate level's lowering, which matters most in small radicals of heavy metals. Adiabatic values and thresholds are for 0 K, with the same unscaled zero-point energies. Vertical ones have none. An affinity is positive where the anion lies below the neutral.", "neutrals_whose_search_was_refined_in_PBE0-D3(BJ)_in_dft": ["FeI2", "CO"]}, "checks_against_measurements": ["On 24 measured vertical ionisation energies of transition metals' compounds (d⁰ and d¹⁰ halides and oxides, metallocenes and two carbonyls), ωB97M-V is off by a mean of 0.22 eV (2.3%), which passes the limit of 5% that was set beforehand, as do its trends. It had no case like this one, so this counts as unchecked.", "On 23 measured adiabatic ionisation energies of transition metals' compounds (small oxides, carbonyls, Cp compounds and three monofluorides), ωB97M-V is off by a mean of 0.22 eV (2.9%), which passes the limit of 5% that was set beforehand, as do its trends. It had no case like this one, so this counts as unchecked.", "On 36 measured adiabatic electron affinities of transition metals' compounds (mostly oxides and carbonyls, with only two halides), ωB97M-V is off by a mean of 0.20 eV (9.8%), which passes the limit of 12% that was set beforehand, as do its trends. It had no case like this one, so this counts as unchecked.", "On 14 measured vertical detachment energies (two thirds of them of metal halides' closed-shell anions), ωB97M-V is off by a mean of 0.13 eV (2.7%), but that is too few to judge. It gave no value for 1 more. Its mean signed error is -2.0%, and its largest is 0.22 eV. Its differences between related molecules are 17% off, and 5 of the 5 that are clearly not zero have the right sign. The other methods' mean errors are PBE0-D3(BJ) 11.1% on 14, r²SCAN-D4 15.0% on 14, B2GP-PLYP-D3(BJ) 5.4% on 14, CCSD(T) 1.2% on 14.", "On 16 measured thresholds of dissociative ionisation (of halomethanes, three hydrides and three carbonyls), ωB97M-V is off by a mean of 0.25 eV (2.1%), which passes the limit of 3% that was set beforehand, as do its trends. It had no case like this one, so this counts as unchecked.", "Vertical affinities and the other thresholds have no check of their own."], "check_of_the_search": "120 of these molecules, of up to 25 atoms, were drawn at random and calculated again from other starts, with twice the search. Of 63 main-group ones, 59 kept their ionisation energies and adiabatic affinity within 0.05 eV (about 0.5% of an ionisation energy), and in 1 a value changed by over 0.2 eV or only one search found the ion. Of 57 with a transition metal, 54 kept their ionisation energies and adiabatic affinity within 0.05 eV (about 0.5% of an ionisation energy), and in none a value changed by over 0.2 eV or only one search found the ion.", "check_in_a_second_code": "Psi4 1.11 repeated ωB97M-V's single points for 56 small molecules drawn at random, from its own first guess and with no search for the electronic state. Of 99 adiabatic ionisation energies and affinities, 88 agree within 0.02 eV (about 0.2% of an ionisation energy, or 1% of an affinity), and 9 differ by over 0.1 eV. In 8 of those Psi4's total energies are the higher, as they would be if it stopped in a higher state. The median difference is 0.3 meV. ", "doubts": ["ωB97X-D3(BJ)'s bonds from iodine to heavy atoms are often 1 to 2% shorter than PBE0-D3(BJ)'s, and probably too short and stiff. We estimate that this lowers every method's vertical affinity and detachment energy by about 0.05 eV for each iodine, and by up to 0.3 eV (10 to 17%) in SnI4.", "Some of these results are doubtful; see the notes after them."], "ionisation": {"vertical_ionisation_energy": {"eV": {"ωB97M-V": 9.22, "PBE0-D3(BJ)": 8.8, "r²SCAN-D4": 8.49, "B2GP-PLYP-D3(BJ)": 8.98, "CCSD(T)": 8.74}, "agreement": "They agree on its sign, and span 0.73 eV (8% of ωB97M-V's).", "of_which_eV": {"spin–orbit": -0.08}}, "adiabatic_ionisation_energy": {"the_ion_is": "rearranged", "eV": {"ωB97M-V": 8.96, "PBE0-D3(BJ)": 8.82, "r²SCAN-D4": 8.81, "B2GP-PLYP-D3(BJ)": 8.91, "CCSD(T)": 8.96}, "agreement": "They agree on its sign, and span 0.15 eV (2% of ωB97M-V's).", "of_which_eV": {"zero-point": 0.01, "spin–orbit": -0.06}}, "the_ion's_relaxation_from_the_neutral's_structure_in_ωB97M-V_eV": -0.29, "the_orbital_that_is_emptied_in_ωB97M-V": {"percent_on": {"Fe 3d": 95}, "rms_radius_Å": 0.9, "without_that_electron_it_is_a": "sextet"}, "notes": ["FeI2(CO)⁺ has 1 new I–I contact at a bonding distance (3.16 Å).", "A spectrum is unlikely to show the adiabatic value, since that form is so unlike the neutral, and a barrier may lie between them."]}, "attachment": {"vertical_electron_affinity": {"eV": {"ωB97M-V": 2.22, "PBE0-D3(BJ)": 2.11, "r²SCAN-D4": 2.25, "B2GP-PLYP-D3(BJ)": 2.34, "CCSD(T)": 2.03}, "agreement": "They agree on its sign, and span 0.31 eV (14% of ωB97M-V's).", "of_which_eV": {"spin–orbit": -0.02}}, "adiabatic_electron_affinity": {"eV": {"ωB97M-V": 2.74, "PBE0-D3(BJ)": 2.84, "r²SCAN-D4": 3.1, "B2GP-PLYP-D3(BJ)": 3.03, "CCSD(T)": 2.85}, "agreement": "They agree on its sign, and span 0.36 eV (13% of ωB97M-V's).", "of_which_eV": {"zero-point": -0.01, "spin–orbit": -0.02}}, "anion's_vertical_detachment_energy": {"eV": {"ωB97M-V": 3.29, "PBE0-D3(BJ)": 3.19, "r²SCAN-D4": 3.16, "B2GP-PLYP-D3(BJ)": 3.49, "CCSD(T)": 3.24}, "agreement": "They agree on its sign, and span 0.33 eV (10% of ωB97M-V's).", "of_which_eV": {"spin–orbit": -0.03}}, "the_ion's_relaxation_from_the_neutral's_structure_in_ωB97M-V_eV": -0.53, "the_extra_electron's_orbital_in_the_relaxed_anion_in_ωB97M-V": {"percent_on": {"Fe 3d": 60, "I 5p": 15, "C 2p": 13, "O 2p": 9}, "rms_radius_Å": 1.8, "without_that_electron_it_is_a": "quintet"}}, "breaking": {"a_threshold_is": "The least energy that an electron has to bring, for two parts at rest in their lowest forms. An ion can appear later than that, since no barrier or rate of breaking is calculated, and attachment happens only at the molecule's resonances, which aren't calculated either. A negative threshold means that the step gives out energy. To break a bond into neutrals or an ion pair, an electron usually has to excite the molecule first, which can take several eV more than the energy given. Only the breaks that are listed were calculated, and another, such as one within a ligand or the loss of H2 or HX, may need less.", "breaks": [{"parts": [{"species": "FeI(CO)", "name": "carbonyliodoiron", "spins": {"FeI(CO)": "quartet", "FeI(CO)⁺": "quintet", "FeI(CO)⁻": "triplet"}, "in_ωB97M-V_eV": {"adiabatic ionisation energy": 8.02, "adiabatic electron affinity": 1.47}}, {"species": "I", "name": "iodine atom", "spins": {"I": "doublet", "I⁺": "triplet", "I⁻": "singlet"}, "in_ωB97M-V_eV": {"adiabatic ionisation energy": 10.32, "adiabatic electron affinity": 2.92}}], "thresholds": [{"bond dissociation energy at 0 K": "FeI2(CO) → FeI(CO) + I", "eV": {"ωB97M-V": 2.24, "PBE0-D3(BJ)": 2.22, "r²SCAN-D4": 2.1, "B2GP-PLYP-D3(BJ)": 1.94, "CCSD(T)": 2.23}, "agreement": "They agree on its sign, and span 0.30 eV (13% of ωB97M-V's).", "of_which_eV": {"zero-point": -0.01, "spin–orbit": -0.29}}, {"dissociative ionisation": "e⁻ + FeI2(CO) → FeI(CO)⁺ + I + 2 e⁻", "eV": {"ωB97M-V": 10.26, "PBE0-D3(BJ)": 10.37, "r²SCAN-D4": 10.53, "B2GP-PLYP-D3(BJ)": 10.3, "CCSD(T)": 10.29}, "agreement": "They agree on its sign, and span 0.27 eV (3% of ωB97M-V's).", "of_which_eV": {"zero-point": -0.01, "spin–orbit": -0.3}, "dissociation_energy_of_FeI2(CO)⁺_into_these_in_ωB97M-V_eV": 1.3}, {"dissociative ionisation": "e⁻ + FeI2(CO) → FeI(CO) + I⁺ + 2 e⁻", "eV": {"ωB97M-V": 12.57, "PBE0-D3(BJ)": 12.58, "r²SCAN-D4": 12.48, "B2GP-PLYP-D3(BJ)": 12.21, "CCSD(T)": 12.48}, "agreement": "They agree on its sign, and span 0.37 eV (3% of ωB97M-V's).", "of_which_eV": {"zero-point": -0.01, "spin–orbit": -0.5}, "dissociation_energy_of_FeI2(CO)⁺_into_these_in_ωB97M-V_eV": 3.61}, {"dissociative attachment": "e⁻ + FeI2(CO) → FeI(CO)⁻ + I", "eV": {"ωB97M-V": 0.77, "PBE0-D3(BJ)": 0.81, "r²SCAN-D4": 0.59, "B2GP-PLYP-D3(BJ)": 0.89, "CCSD(T)": 0.51}, "agreement": "They agree on its sign, and span 0.38 eV (49% of ωB97M-V's).", "of_which_eV": {"zero-point": 0.0, "spin–orbit": -0.28}, "dissociation_energy_of_FeI2(CO)⁻_into_these_in_ωB97M-V_eV": 3.51}, {"dissociative attachment": "e⁻ + FeI2(CO) → FeI(CO) + I⁻", "eV": {"ωB97M-V": -0.68, "PBE0-D3(BJ)": -0.75, "r²SCAN-D4": -0.9, "B2GP-PLYP-D3(BJ)": -0.97, "CCSD(T)": -0.71}, "agreement": "They agree on its sign, and span 0.29 eV (43% of ωB97M-V's).", "of_which_eV": {"zero-point": -0.01, "spin–orbit": 0.02}, "dissociation_energy_of_FeI2(CO)⁻_into_these_in_ωB97M-V_eV": 2.06}, {"ion pair": "e⁻ + FeI2(CO) → FeI(CO)⁺ + I⁻ + e⁻", "eV": {"ωB97M-V": 7.33, "PBE0-D3(BJ)": 7.4, "r²SCAN-D4": 7.53, "B2GP-PLYP-D3(BJ)": 7.38, "CCSD(T)": 7.35}, "agreement": "They agree on its sign, and span 0.20 eV (3% of ωB97M-V's).", "of_which_eV": {"zero-point": -0.01, "spin–orbit": 0.0}}]}, {"parts": [{"species": "FeI2", "name": "iron diiodide", "spins": {"FeI2": "quintet", "FeI2⁺": "sextet", "FeI2⁻": "quartet"}, "in_ωB97M-V_eV": {"adiabatic ionisation energy": 9.54, "adiabatic electron affinity": 2.51}}, {"species": "CO", "name": "carbon monoxide", "spins": {"CO": "singlet", "CO⁺": "doublet"}, "in_ωB97M-V_eV": {"adiabatic ionisation energy": 14.21}, "notes": ["No form of CO⁻ was found that holds its electron and lies less than 1 eV above CO, in ωB97X-D3(BJ) and without zero-point energy."]}], "thresholds": [{"bond dissociation energy at 0 K": "FeI2(CO) → FeI2 + CO", "eV": {"ωB97M-V": 0.52, "PBE0-D3(BJ)": 0.65, "r²SCAN-D4": 0.88, "B2GP-PLYP-D3(BJ)": 0.56, "CCSD(T)": 0.58}, "agreement": "They agree on its sign, and span 0.36 eV (69% of ωB97M-V's).", "of_which_eV": {"zero-point": -0.05, "spin–orbit": 0.0}}, {"dissociative ionisation": "e⁻ + FeI2(CO) → FeI2⁺ + CO + 2 e⁻", "eV": {"ωB97M-V": 10.07, "PBE0-D3(BJ)": 9.78, "r²SCAN-D4": 9.51, "B2GP-PLYP-D3(BJ)": 9.72, "CCSD(T)": 9.72}, "agreement": "They agree on its sign, and span 0.56 eV (6% of ωB97M-V's).", "of_which_eV": {"zero-point": -0.05, "spin–orbit": -0.07}, "dissociation_energy_of_FeI2(CO)⁺_into_these_in_ωB97M-V_eV": 1.11}, {"dissociative ionisation": "e⁻ + FeI2(CO) → FeI2 + CO⁺ + 2 e⁻", "eV": {"ωB97M-V": 14.74, "PBE0-D3(BJ)": 14.63, "r²SCAN-D4": 14.71, "B2GP-PLYP-D3(BJ)": 14.59, "CCSD(T)": 14.58}, "agreement": "They agree on its sign, and span 0.16 eV (1% of ωB97M-V's).", "of_which_eV": {"zero-point": -0.05, "spin–orbit": 0.0}, "dissociation_energy_of_FeI2(CO)⁺_into_these_in_ωB97M-V_eV": 5.78}, {"dissociative attachment": "e⁻ + FeI2(CO) → FeI2⁻ + CO", "eV": {"ωB97M-V": -1.99, "PBE0-D3(BJ)": -1.58, "r²SCAN-D4": -1.47, "B2GP-PLYP-D3(BJ)": -1.9, "CCSD(T)": -1.7}, "agreement": "They agree on its sign, and span 0.52 eV (26% of ωB97M-V's).", "of_which_eV": {"zero-point": -0.06, "spin–orbit": 0.02}, "dissociation_energy_of_FeI2(CO)⁻_into_these_in_ωB97M-V_eV": 0.75}, {"ion pair": "e⁻ + FeI2(CO) → FeI2⁻ + CO⁺ + e⁻", "eV": {"ωB97M-V": 12.22, "PBE0-D3(BJ)": 12.39, "r²SCAN-D4": 12.36, "B2GP-PLYP-D3(BJ)": 12.13, "CCSD(T)": 12.3}, "agreement": "They agree on its sign, and span 0.26 eV (2% of ωB97M-V's).", "of_which_eV": {"zero-point": -0.05, "spin–orbit": 0.02}}]}], "notes": ["In ωB97M-V the lowest dissociative ionisation here is e⁻ + FeI2(CO) → FeI2⁺ + CO + 2 e⁻, at 10.07 eV. It's the lowest in the other methods too.", "In ωB97M-V the lowest dissociative attachment here is e⁻ + FeI2(CO) → FeI2⁻ + CO, at -1.99 eV. It's the lowest in the other methods too."]}, "structures": [{"species": "FeI2(CO)", "spin": "quintet", "⟨S²⟩_in_ωB97M-V": 6.02, "spins_relaxed": ["singlet", "triplet", "quintet"], "starts_relaxed": {"by the learned potential": 46, "by DFT": 17}, "in_ωB97X-D3(BJ)": {"parts": [{"part": "Fe", "count": 1, "Hirshfeld_charge_e": 0.27, "Hirshfeld_spin": 3.59}, {"part": "I", "count": 2, "distances_Å": {"Fe–I": 2.48}, "Hirshfeld_charge_e": -0.21, "Hirshfeld_spin": 0.18}, {"part": "CO", "count": 1, "distances_Å": {"Fe–C": 2.138}, "Hirshfeld_charge_e": 0.16, "Hirshfeld_spin": 0.04}], "angles_degrees": {"C–Fe–I": [104, 105], "I–Fe–I": [151]}, "zero_point_energy_eV": 0.23, "harmonic_wavenumbers_cm⁻¹": "34 49 54 165 237 245 299 347 2280", "atoms_Å": "Fe 0.000 0.000 0.000; I 1.854 -0.433 -1.590; I -2.026 -0.728 1.231; C 0.313 2.019 0.628; O 0.484 3.076 0.959"}}, {"species": "FeI2(CO)⁺", "spin": "quartet", "⟨S²⟩_in_ωB97M-V": 4.52, "spins_relaxed": ["doublet", "quartet", "sextet"], "electronic_energies_of_other_low_spins_over_this_one_eV": {"sextet": {"ωB97M-V": 0.16, "PBE0-D3(BJ)": 0.16, "r²SCAN-D4": 0.21, "B2GP-PLYP-D3(BJ)": 0.11}}, "starts_relaxed": {"by the learned potential": 40, "by DFT": 17}, "in_ωB97X-D3(BJ)": {"parts": [{"part": "Fe", "count": 1, "Hirshfeld_charge_e": 0.41, "Hirshfeld_spin": 3.51}, {"part": "I", "count": 2, "distances_Å": {"Fe–I": 2.478}, "Hirshfeld_charge_e": 0.16, "Hirshfeld_spin": -0.28}, {"part": "CO", "count": 1, "distances_Å": {"Fe–C": 2.102}, "Hirshfeld_charge_e": 0.27, "Hirshfeld_spin": 0.04}], "angles_degrees": {"C–Fe–I": [137], "I–Fe–I": [79]}, "zero_point_energy_eV": 0.238, "harmonic_wavenumbers_cm⁻¹": "39 41 92 202 223 281 292 337 2337", "atoms_Å": "Fe 0.000 0.000 0.000; I 1.036 -1.719 -1.454; I -1.875 -1.604 -0.235; C 0.240 2.057 0.360; O 0.352 3.155 0.512"}}, {"species": "FeI2(CO)⁻", "spin": "quartet", "⟨S²⟩_in_ωB97M-V": 3.89, "spins_relaxed": ["doublet", "quartet", "sextet"], "starts_relaxed": {"by the learned potential": 54, "by DFT": 12}, "in_ωB97X-D3(BJ)": {"parts": [{"part": "Fe", "count": 1, "Hirshfeld_charge_e": 0.07, "Hirshfeld_spin": 3.04}, {"part": "I", "count": 2, "distances_Å": {"Fe–I": 2.59}, "Hirshfeld_charge_e": -0.44, "Hirshfeld_spin": 0.08}, {"part": "CO", "count": 1, "distances_Å": {"Fe–C": 1.821}, "Hirshfeld_charge_e": -0.18, "Hirshfeld_spin": -0.2}], "angles_degrees": {"C–Fe–I": [116], "I–Fe–I": [128]}, "zero_point_energy_eV": 0.236, "harmonic_wavenumbers_cm⁻¹": "36 50 63 158 240 336 383 490 2045", "atoms_Å": "Fe 0.000 0.000 0.000; I 1.512 -0.792 -1.947; I -2.190 -1.090 0.850; C 0.537 1.503 0.876; O 0.878 2.453 1.432"}}], "notes_on_the_results": {"doubts": ["ωB97M-V is 0.48 eV from CCSD(T) for the vertical ionisation energy, so the main value is unsure.", "The spin–orbit shift, which is only rough for a transition metal's ions, is 0.50 eV for e⁻ + FeI2(CO) → FeI(CO) + I⁺ + 2 e⁻ (and over 0.3 eV for 1 more threshold).", "In ωB97M-V, FeI2(CO)⁺ is a mixture of spins (⟨S²⟩ is 4.52, against 3.75 for a pure quartet), and no energy is corrected for that.", "In the reference determinant of B2GP-PLYP-D3(BJ), FeI2(CO)⁻ is a mixture of spins (⟨S²⟩ is 4.12, against 3.75 for a pure quartet), which makes B2GP-PLYP-D3(BJ) less sure.", "In ωB97M-V, FeI(CO)⁻ is a mixture of spins (⟨S²⟩ is 2.41, against 2.00 for a pure triplet), and no energy is corrected for that.", "The quartet of FeI2⁺ lies too close to its sextet to be sure of its spin.", "In r²SCAN-D4 and CCSD(T) the adiabatic ionisation energy is above the vertical one, by up to 0.29 eV in electronic energy, which a method's own lowest structures and states couldn't give. These are single points on ωB97X-D3(BJ)'s, so at least one of the two values is poor there."]}, "run_times": ["search over shapes, conformers and spins, with the learned potential OrbMol-v2, 2 runs (4 to 5 atoms): 22 to 30 s each on 4 vCPUs (AMD EPYC).", "ωB97X-D3(BJ) relaxations of a neutral species, with its vibrations, and its single points in four functionals and with spin–orbit coupling, and its ions at that structure, its Hartree–Fock orbitals and its dipole in small fields, in PySCF (5 atoms): 2,528 s on 8 vCPUs (AMD EPYC).", "CCSD(T) in a quadruple-zeta basis, in PySCF, 12 runs (4 to 5 atoms): 271 to 2,272 s each on 16 vCPUs (AMD EPYC, Intel Xeon).", "search over the ions' shapes, conformers and spins, with the learned potential OrbMol-v2, 3 runs (3 to 5 atoms): 25 to 36 s each on 4 vCPUs (AMD EPYC).", "ωB97X-D3(BJ) relaxations of a cation, with its vibrations, and its single points in four functionals and with spin–orbit coupling, in PySCF (5 atoms): 1,808 s on 8 vCPUs (AMD EPYC).", "ωB97X-D3(BJ) relaxations of an anion, with its vibrations, and its single points in four functionals and with spin–orbit coupling, in PySCF (5 atoms): 1,287 s on 8 vCPUs (Intel Xeon).", "ωB97X-D3(BJ) relaxations of a neutral species, with its vibrations, and its single points in four functionals and with spin–orbit coupling, and its ions at that structure, its Hartree–Fock orbitals and its dipole in small fields, in PySCF, 4 runs (1 to 4 atoms): 21 to 1,137 s each on 4 vCPUs (AMD EPYC, Intel Xeon).", "ωB97X-D3(BJ) relaxations of a cation, with its vibrations, and its single points in four functionals and with spin–orbit coupling, in PySCF, 4 runs (1 to 4 atoms): 26 to 990 s each on 4 vCPUs (AMD EPYC).", "ωB97X-D3(BJ) relaxations of an anion, with its vibrations, and its single points in four functionals and with spin–orbit coupling, in PySCF, 3 runs (1 to 4 atoms): 39 to 1,205 s each on 4 vCPUs (AMD EPYC).", "CCSD(T) in a quadruple-zeta basis, in PySCF, 5 runs (1 to 2 atoms): 7 to 45 s each on 4 vCPUs (AMD EPYC).", "CCSD(T) in a quadruple-zeta basis, in PySCF, 6 runs (3 atoms): 351 to 660 s each on 8 vCPUs (AMD EPYC, Intel Xeon).", "ωB97X-D3(BJ) relaxations of an anion, in PySCF (2 atoms): 14 s on 4 vCPUs (AMD EPYC)."]}